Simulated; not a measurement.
{"formula": "SrNiCuGe", "space_group": "R3m", "property": "electric field gradients and quadrupole couplings", "method": {"name": "r²SCAN", "program": "our DFT code", "known_error": "In our tests on 74 crystals, 83 quadrupole couplings of various elements lay typically 10% from the measured ones, and within 25% four times in five, though small ones can be far off."}, "notes": ["The gradients are for atoms at rest. Vzz is the tensor's principal value of largest size. A coupling is the size of eQVzz/h, for the isotope's tabulated quadrupole moment Q (Stone, IAEA, INDC(NDS)-0833, 2021).", "The gradient at Ni is less sure than the known error says. In our repeats of gradients over 0.3 × 10²¹ V/m² that passed our other checks, our DFT code's and VASP's sizes differed by over a quarter at 17 of 48 sites of Ni and 12 of 44 of Ir, against 4% of all others."], "caution": "Some of these results are doubtful; see the notes after them.", "structure": {"cell": {"a": 4.148, "c": 15.838}, "sites": [["Sr", "3a", 0, 0, 0], ["Ni", "3a", 0, 0, 0.1875], ["Cu", "3a", 0, 0, 0.8104], ["Ge", "3a", 0, 0, 0.5113]], "relaxed_in": "r²SCAN", "starting_structure": "a calculated one from the Alexandria database"}, "values": {"sites": {"Sr": {"Vzz_1e21_V_per_m2": -7.95, "asymmetry": 0.0, "isotope": "87Sr", "quadrupole_coupling_size_MHz": 58.7, "highest_NQR_line_MHz": 9.78}, "Ni": {"Vzz_1e21_V_per_m2": 3.74, "asymmetry": 0.0, "isotope": "61Ni", "quadrupole_coupling_size_MHz": 14.6, "highest_NQR_line_MHz": 7.32}, "Cu": {"Vzz_1e21_V_per_m2": 7.52, "asymmetry": 0.0, "Vzz_axis": "along c", "isotope": "63Cu", "quadrupole_coupling_size_MHz": 40.0, "highest_NQR_line_MHz": 20.0}, "Ge": {"Vzz_1e21_V_per_m2": 9.85, "asymmetry": 0.0, "isotope": "73Ge", "quadrupole_coupling_size_MHz": 46.7, "highest_NQR_line_MHz": 7.78}}}, "ground_state": {"method": "r²SCAN", "program": "our DFT code", "energy_above_hull_meV_per_atom": 63, "magnetic_order": "none"}, "notes_on_the_results": {"notes": ["By Löwdin's projections, Cu's d orbitals hold 9.73 electrons, and dxy + dx²−y² − (dxz + dyz)/2 − dz² is −0.05, with z along the axis of Vzz. These counts move charge from anions to cations, so they compare only between sites with like neighbours, and to about 0.03 electron. A positive imbalance makes Vzz more positive, but uneven p orbitals, which aren't counted, often outweigh it.", "At Sr, Ni and Ge, a coarser mesh of k-points may change the gradient by up to a quarter, or by 0.04 × 10²¹ V/m² where it is small."]}, "run_times": {"this_property": ["Our DFT code, r²SCAN single point with electric field gradients (4 atoms, 15,680 k-points): 30 s on 16 vCPUs (AMD EPYC).", "Our DFT code, r²SCAN single point with electric field gradients (4 atoms, 5,292 k-points): 54 s on 4 vCPUs (AMD EPYC).", "Our DFT code, r²SCAN single point (4 atoms, 2,560 k-points): 37 s on 4 vCPUs (AMD EPYC).", "Together these used 14 vCPU-minutes."]}}